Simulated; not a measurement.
{"formula": "Mn6Rh5Pd", "space_group": "Cmmm", "property": "relaxed structure and formation energy", "method": {"name": "r²SCAN", "program": "dft", "known_error": "On magnetic metals in our tests, it missed measured formation enthalpies by 0.08 eV per atom and volumes by 2% on average. Its competing phases and elements may have used any of our builds. Put on one zero, their energies agreed within 0.13 meV per atom in nine of ten, but about one magnetic run in fifty ended in another state."}, "notes": ["A learned potential took the relaxation's first steps, and DFT finished it. No distortion of lower symmetry was looked for, except any that an order of spins or orbitals brings, so the crystal may be unstable against one.", "The hull is built from a list of measured and predicted phases of these elements, in the same method. Most of those were relaxed by a learned potential and then loosely by DFT, which in a few left the potential's cell as it was.", "In our tests the cohesive energies of 22 transition metals missed by 0.4 eV per atom on average, and a compound carries its elements' errors in proportion.", "The states at the Fermi level are averaged over about 0.1 eV.", "A label such as Mn1 counts that element's sites, in the structure's order.", "Our list of phases has no other structure of this formula, so none was compared.", "r²SCAN can give a metal moments that are too large, or that the real one lacks, and can choose the wrong order.", "r²SCAN's large moments on Mn made several metals' volumes over 5% too large in our tests."], "values": {"formation_energy_eV_per_atom": -0.435, "energy_above_hull_meV_per_atom": 8, "cohesive_energy_eV_per_atom": 4.66, "band_gap_eV": 0.0, "states_at_fermi_level_per_eV_per_atom": 0.67, "unenhanced_sommerfeld_coefficient_mJ_per_K2_per_mol_of_atoms": 1.57, "density_g_per_cm3": 9.32, "volume_Å3_per_atom": 14.12, "magnetic_order": "antiferromagnetic", "kind_of_order_is_decided_in_this_method": true, "net_moment_μB_per_formula_unit": 0.0, "dimensions_of_bonding": 3, "is_polar": false, "nearest_neighbours_Å": {"Mn–Rh": 2.61, "Mn–Pd": 2.64}, "neighbours": {"Mn1": "6 Rh (2 at 2.63, 2 at 2.64 and 2 at 2.68 Å), 2 Pd at 2.64 Å and 6 Mn (4 at 3.03, 1 at 3.05 and 1 at 3.06 Å)", "Mn2": "7 Rh at 2.61 to 2.65 Å, 1 Pd at 2.64 Å and 6 Mn (3 at 3.03, 2 at 3.05 and 1 at 3.09 Å)", "Rh1": "8 Mn (4 at 2.62 and 4 at 2.64 Å), 4 Rh at 3.04 Å and 2 Pd at 3.06 Å", "Rh2": "8 Mn (6 at 2.63 and 2 at 2.64 Å) and 6 Rh (4 at 3.04 and 2 at 3.06 Å)", "Rh3": "8 Mn (2 at 2.61, 4 at 2.65 and 2 at 2.68 Å), 4 Rh (2 at 2.96 and 2 at 3.06 Å) and 2 Pd at 3.08 Å", "Pd": "8 Mn at 2.64 Å and 6 Rh (2 at 3.06 and 4 at 3.08 Å)"}, "lowest_mixture_of_other_formulas": [{"formula": "MnRh", "space_group": "Pm-3m", "share_of_atoms": 0.778, "formation_energy_eV_per_atom": -0.42, "structure_is_from": "the Materials Project"}, {"formula": "Mn4RhPd3", "space_group": "P4/mmm", "share_of_atoms": 0.222, "formation_energy_eV_per_atom": -0.525, "structure_is_from": "our own calculations"}], "energy_above_that_mixture_meV_per_atom": 8}, "structure": {"cell": {"a": 4.299, "b": 12.885, "c": 6.115}, "sites": [["Mn", "4k", 0, 0, 0.2495], ["Mn", "8n", 0, 0.334, 0.2477], ["Rh", "2b", 0.5, 0, 0], ["Rh", "4i", 0, 0.1665, 0], ["Rh", "4j", 0, 0.1709, 0.5], ["Pd", "2c", 0.5, 0, 0.5]], "relaxed_in": "r²SCAN", "before_relaxation": {"source": "a calculated one from the Alexandria database", "space_group": "Cmmm", "cell": {"a": 4.33, "b": 12.988, "c": 6.07}, "sites": [["Mn", "4k", 0, 0, 0.246], ["Mn", "8n", 0, 0.3317, 0.2481], ["Rh", "2b", 0.5, 0, 0], ["Rh", "4i", 0, 0.1659, 0], ["Rh", "4j", 0, 0.166, 0.5], ["Pd", "2c", 0.5, 0, 0.5]]}}, "notes_on_the_results": {"notes": ["The formation energy is relative to antiferromagnetic δ-Mn (lower in r²SCAN than its usual form), fcc Rh and fcc Pd (ferromagnetic in r²SCAN, unlike the real metal; the moments lower that metal by about 10 meV per Pd atom)."]}, "run_times": {"relaxation_and_ground_state": ["The learned potential PET-OMat, first guess at the structure, which DFT may not use (12 atoms): 9 s on 4 vCPUs (Intel Xeon).", "r²SCAN single point (12 atoms, 72 k-points, spin-polarised): 18 s on 4 vCPUs (Intel Xeon).", "r²SCAN single point, 46 runs (spin-polarised): from 9 s (12 atoms, 270 k-points, light settings) to 96 s (24 atoms, 288 k-points) on 16 vCPUs, summing to 25 min.", "r²SCAN relaxation, 9 runs (spin-polarised): from 19 s (12 atoms, 216 k-points, 7 steps) to 95 s (24 atoms, 135 k-points, 5 steps) on 16 vCPUs, summing to 8.3 min.", "r²SCAN single point with band energies (24 atoms, 288 k-points, bands at 140 k-points, spin-polarised): 2.2 min on 16 vCPUs (Intel Xeon).", "Together these used 9.5 vCPU-hours."]}}